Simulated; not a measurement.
{"formula": "Ba5V2O4S8", "space_group": "Cmce", "property": "Bader charges", "method": {"name": "r²SCAN, with Bader's analysis of the density", "program": "our DFT code", "known_error": "In our tests on over 100 crystals, our DFT code's and VASP's mean charges of an element differed by 0.01 e in the median, and by about 0.3 e at most, in perchlorates, where our DFT code's match a calculation with all the electrons."}, "notes": ["Sites are numbered by element in the order of the structure's list, and are given only where an element's atoms differ by 0.05 e or more.", "A Bader charge is not an oxidation state: in a salt it's usually smaller, and in an alloy it also counts how the atoms share the space.", "Our own script averages the atoms' charges, and gives any maximum of the density on a bond between two like atoms of a non-metal or metalloid to those atoms.", "The remaining notes are on the crystal's structure and ground state.", "The gap in r²SCAN is typically 20 to 30% too narrow, by our tests."], "structure": {"cell": {"a": 9.867, "b": 18.455, "c": 10.089}, "sites": [["Ba", "4a", 0, 0, 0], ["Ba", "8e", 0.25, 0.195, 0.25], ["Ba", "8f", 0, 0.108, 0.5861], ["V", "8f", 0, 0.2148, 0.974], ["O", "8f", 0, 0.2072, 0.3907], ["O", "8f", 0, 0.2407, 0.1326], ["S", "16g", 0.1073, 0.0392, 0.3007], ["S", "16g", 0.1796, 0.1506, 0.9291]], "relaxed_in": "r²SCAN", "starting_structure": "a calculated one from the Open Quantum Materials Database"}, "values": {"mean_charges_e": {"Ba": 1.56, "V": 1.94, "O": -1.07, "S": -0.92}, "charges_of_unlike_sites_e": {"S1": -0.73, "S2": -1.12}, "mean_basin_volumes_Å3": {"Ba": 26.3, "V": 8.4, "O": 15.0, "S": 31.4}}, "ground_state": {"method": "r²SCAN", "program": "our DFT code", "energy_above_hull_meV_per_atom": 0, "magnetic_order": "none"}, "run_times": {"this_property": ["Our DFT code, r²SCAN single point with Bader charges (38 atoms, 48 k-points): 24 s on 16 vCPUs (AMD EPYC)."]}}